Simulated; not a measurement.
{"formula": "Ba2AuAl", "space_group": "R3m", "property": "electric field gradients and quadrupole couplings", "method": {"name": "r²SCAN+rVV10", "program": "dft", "known_error": "These runs use the DFT code's usual PAW data, as the ground state did."}, "notes": ["The gradients are for atoms at rest. Vzz is the tensor's principal value of largest size. A coupling is the size of eQVzz/h, for the isotope's tabulated quadrupole moment Q (Stone, IAEA, INDC(NDS)-0833, 2021). A site's number counts its element's sites in the structure's order.", "Spin–orbit coupling is left out, which can move the gradients at and beside Au. In our tests it moved some heavy elements' by next to nothing, and Bi's in Bi₂Se₃ by over half.", "The gradients are those of the magnetic state, whose order, uneven filling of the orbitals or slight distortion can give a site a gradient or an asymmetry that the structure's symmetry forbids. Where it makes a site's atoms differ, the largest is given. An NQR line leaves out the hyperfine field of that order, which would split it."], "caution": "Some of these results are doubtful; see the notes after them.", "values": {"sites": {"Ba1": {"Vzz_1e21_V_per_m2": -3.03, "asymmetry": 0.0, "isotope": "137Ba", "quadrupole_coupling_size_MHz": 17.3, "highest_NQR_line_MHz": 8.64}, "Ba2": {"Vzz_1e21_V_per_m2": -2.52, "asymmetry": 0.0, "isotope": "137Ba", "quadrupole_coupling_size_MHz": 14.4, "highest_NQR_line_MHz": 7.2}, "Au": {"Vzz_1e21_V_per_m2": 32.3, "asymmetry": 0.0, "Vzz_axis": "along c", "isotope": "197Au", "quadrupole_coupling_size_MHz": 428, "highest_NQR_line_MHz": 214}, "Al": {"Vzz_1e21_V_per_m2": 1.64, "asymmetry": 0.0, "isotope": "27Al", "quadrupole_coupling_size_MHz": 5.81, "highest_NQR_line_MHz": 1.74}}}, "structure": {"cell": {"a": 4.592, "c": 26.294}, "sites": [["Ba", "3a", 0, 0, 0], ["Ba", "3a", 0, 0, 0.1687], ["Au", "3a", 0, 0, 0.4176], ["Al", "3a", 0, 0, 0.7513]], "relaxed_in": "r²SCAN+rVV10", "starting_structure": "a calculated one from the Alexandria database"}, "ground_state": {"method": "r²SCAN+rVV10", "program": "dft", "energy_above_hull_meV_per_atom": 53, "magnetic_order": "ferromagnetic", "kind_of_order_is_decided_in_this_method": false}, "notes_on_the_results": {"notes": ["By Löwdin's projections in the DFT code, Au's d orbitals hold 9.60 electrons, and dxy + dx²−y² − (dxz + dyz)/2 − dz² is −0.05, with z along the axis of Vzz. These counts move charge from anions to cations, so they compare only between sites with like neighbours, and to about 0.03 electron. A positive imbalance makes Vzz more positive, but uneven p orbitals, which aren't counted, often outweigh it.", "The gradient at Au is less sure than the known error says. Those of linear gold(I) were 11 to 38% too small, and those of square-planar gold(III) up to 1.9 mm/s off, most of all where the measured one is near zero.", "At Ba1, Ba2 and Al, a coarser mesh of k-points may change the gradient by up to a quarter, or by 0.04 × 10²¹ V/m² where it is small.", "The remaining notes are on the crystal's structure and ground state.", "The magnetic order is undecided, since no order with opposed spins was tried. DFT often gives a metal weak moments that the real one lacks, so this one's may not be real."]}, "run_times": {"this_property": ["r²SCAN+rVV10 single point with electric field gradients (4 atoms, 6,912 k-points, spin-polarised): 2.2 min on 16 vCPUs (Intel Xeon).", "r²SCAN+rVV10 single point with electric field gradients on a coarser k-mesh as a check (4 atoms, 2,916 k-points, spin-polarised): 8.3 min on 4 vCPUs (Intel Xeon).", "r²SCAN+rVV10 single point (4 atoms, 1,350 k-points, spin-polarised): 48 s on 16 vCPUs (AMD EPYC).", "Together these used 81 vCPU-minutes."]}}